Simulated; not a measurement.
{"formula": "C26H30Co2N16O6", "space_group": "P-1", "property": "Bader charges", "method": {"name": "r²SCAN+rVV10, with Bader's analysis of the density", "program": "our DFT code", "known_error": "In our tests on over 100 crystals, our DFT code's and VASP's mean charges of an element differed by 0.01 e in the median, and by about 0.3 e at most, in perchlorates, where our DFT code's match a calculation with all the electrons."}, "notes": ["Sites are numbered by element in the order of the structure's list, and are given only where an element's atoms differ by 0.05 e or more.", "A Bader charge is not an oxidation state: in a salt it's usually smaller, and in an alloy it also counts how the atoms share the space.", "Our own script averages the atoms' charges, and gives any maximum of the density on a bond between two like atoms of a non-metal or metalloid to those atoms.", "The remaining notes are on the crystal's structure and ground state.", "r²SCAN makes azides too stable beside N₂. So an azide can seem stable though the real one would release energy by giving off N₂.", "Without a U, the gap in r²SCAN+rVV10 of a compound with moments on an open d shell can be several times too narrow.", "r²SCAN+rVV10 can choose the wrong magnetic order, or give one to a crystal that really has none."], "caution": "The crystal's structure or ground state is in some doubt; see the notes after the results.", "structure": {"cell": {"a": 6.299, "b": 11.83, "c": 11.893, "alpha": 113.8, "beta": 92.69, "gamma": 106.19}, "sites": [["Co", "1a", 0, 0, 0], ["Co", "1d", 0.5, 0, 0], ["C", "2i", 0.007, 0.2378, 0.4498], ["C", "2i", 0.1819, 0.9971, 0.611], ["C", "2i", 0.2321, 0.8332, 0.42], ["C", "2i", 0.2211, 0.3079, 0.8228], ["C", "2i", 0.2774, 0.4055, 0.7839], ["C", "2i", 0.3347, 0.1774, 0.9238], ["C", "2i", 0.3406, 0.5382, 0.1356], ["C", "2i", 0.3634, 0.5405, 0.4395], ["C", "2i", 0.3884, 0.6371, 0.098], ["C", "2i", 0.3849, 0.5817, 0.5678], ["C", "2i", 0.39, 0.2852, 0.8824], ["C", "2i", 0.4526, 0.4102, 0.2315], ["C", "2i", 0.4788, 0.4585, 0.3709], ["O", "2i", 0.1353, 0.1383, 0.9382], ["O", "2i", 0.2075, 0.7216, 0.3406], ["O", "2i", 0.4946, 0.1383, 0.9394], ["N", "2i", 0.0907, 0.6568, 0.83], ["N", "2i", 0.1332, 0.8627, 0.5203], ["N", "2i", 0.1333, 0.7674, 0.8575], ["N", "2i", 0.1797, 0.881, 0.8839], ["N", "2i", 0.3045, 0.0781, 0.1305], ["N", "2i", 0.3311, 0.0758, 0.2303], ["N", "2i", 0.362, 0.0758, 0.3264], ["N", "2i", 0.506, 0.5187, 0.1934], ["H", "2i", -0.0055, 0.332, 0.5116], ["H", "2i", 0.0502, 0.7849, 0.6474], ["H", "2i", 0.0257, 0.0139, 0.6372], ["H", "2i", 0.0467, 0.2498, 0.8067], ["H", "2i", 0.1823, 0.2411, 0.4603], ["H", "2i", 0.1541, 0.427, 0.7365], ["H", "2i", 0.1726, 0.4735, 0.1238], ["H", "2i", 0.2598, 0.5741, 0.3932], ["H", "2i", 0.2946, 0.017, 0.6943], ["H", "2i", 0.2548, 0.6546, 0.0536], ["H", "2i", 0.2809, 0.349, 0.1852], ["H", "2i", 0.2618, 0.0626, 0.5705], ["H", "2i", 0.3371, 0.9202, 0.4121], ["H", "2i", 0.2951, 0.6456, 0.621], ["H", "2i", 0.4345, 0.6452, 0.8055]], "relaxed_in": "r²SCAN+rVV10", "starting_structure": "a measured one from the Crystallography Open Database"}, "values": {"mean_charges_e": {"Co": 1.39, "C": 0.39, "O": -1.25, "N": -0.51, "H": 0.09}, "charges_of_unlike_sites_e": {"C1": 0.32, "C2": 0.33, "C3": 1.51, "C4": 0.02, "C5": 0.45, "C6": 1.77, "C7": 0.48, "C8": -0.05, "C9": 0.04, "C10": -0.03, "C11": -0.01, "C12": 0.28, "C13": -0.03, "N1": -0.15, "N2": -1.3, "N3": -0.21, "N4": -0.38, "N5": -0.43, "N6": -0.21, "N7": -0.08, "N8": -1.33, "H1": 0.05, "H2": 0.05, "H3": 0.05, "H4": 0.14, "H5": 0.06, "H6": 0.17, "H7": 0.17, "H8": 0.11, "H9": 0.05, "H10": 0.12, "H11": 0.1, "H12": 0.05, "H13": 0.08, "H14": 0.06, "H15": 0.11}, "mean_basin_volumes_Å3": {"Co": 9.2, "C": 9.5, "O": 16.2, "N": 13.4, "H": 6.0}}, "ground_state": {"method": "r²SCAN+rVV10", "program": "our DFT code", "energy_above_hull_meV_per_atom": 272, "magnetic_order": "ferromagnetic", "kind_of_order_is_decided_in_this_method": false}, "notes_on_the_results": {"notes": ["The remaining notes are on the crystal's structure and ground state.", "Its volume ends 7% smaller than in the measured structure from which it began. The calculation leaves out thermal and zero-point expansion.", "The magnetic order is undecided, since the lowest states are too close to rank with confidence."]}, "run_times": {"this_property": ["Our DFT code, r²SCAN+rVV10 single point with Bader charges (80 atoms, 60 k-points, spin-polarised): 1.7 min on 16 vCPUs (Intel Xeon)."]}}